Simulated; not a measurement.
{"property": "core-level binding energies and their shifts (XPS)", "surface": "bare Ru(0001)", "species": "imidazole (imidazole), adsorbed whole. 3 of its C are each bonded to 1 Ru of the surface; 2 of its N are each bonded to 1 Ru of the surface.", "structure_from": "r²SCAN+rVV10 in our DFT code relaxed it, after a search with a learned potential. It's the lowest structure found in which the adsorbate stays whole, and its reactions, which may lead lower, weren't searched for. In that functional it lies at -2.03 eV from the clean slab and the free adsorbate.", "series": ["Core levels after adsorption of aromatic rings on bare Ru(0001), changing the ring", "Core levels after adsorption of imidazole on the close-packed faces of bare metals, changing the metal", "Core levels after adsorption of imidazole on the metals, nitrides and oxides that meet in selective deposition, changing the surface", "Core levels after adsorption of imidazole on Ru(0001), changing how the surface is ended"], "slab": "The slab was cut from the bulk crystal, with 4 atomic layers. The lowest 2 are held at the bulk's places. Here its cell has 64 Ru, 3 C, 2 N and 4 H in all, on 1.01 nm², which makes 0.99 of the added species per nm².", "definition": "A binding energy is the energy that takes one electron out of that atom's core shell, with the other electrons relaxed and the nuclei held, as in the main line of an X-ray photoelectron spectrum (XPS). It counts from the Fermi level. For a shift from a gas, the clean face's work function is added. A shift is this line less the other, so that a positive one is a higher binding energy. Its initial-state part is the change in the depth of the shell's Kohn–Sham level without a hole, and its final-state part is the rest, which is negative where the hole is better screened. Satellites, multiplets and vibrations are left out.", "method": "Plane-wave PAW DFT in VASP 6.6.1, in r²SCAN, RPBE and PBEsol, all on that one structure, with a cutoff of 450 eV, real-space projectors, Gaussian smearing of 0.15 eV, a shifted 3×3 mesh, and the Coulomb kernel cut off across the vacuum. The PAW files are Ru, C, N_GW and H. Each energy is the difference of two self-consistent total energies, with and without the hole (ΔSCF). The hole is spherical and has no spin, and the rest of the core is frozen. The runs have no spin. The electron goes to the Fermi level. Our own classical correction, for a charge and its mirror image with the calculated dipole, takes out the repulsion of the hole's periodic images. Charges are Bader's, from critic2, and count the hole's own. They're only a rough guide to a shift, since a hole makes its atom's basin swell, and the border between two atoms of one element moves easily. So a species' gain of Bader electrons overstates what the hole draws from the slab, most of all where its atom is bonded to the surface. A bond here is a distance within about 0.4 Å of the sum of two covalent radii.", "scale": "The calculation gives only differences, so each functional is made to match one measured line of each element, which no shift depends on: N 1s at 405.52 eV in NH3 gas (as given by Jana and Herbert, 2023); C 1s at 290.84 eV in CH4 gas (as given by Wang and Chong, 2025); Ru 3d5/2 at 280 eV from the Fermi level in ruthenium (as given by the X-Ray Data Booklet).", "known_errors": "Our lab check was on faces of metals, clean and with atoms or small molecules. r²SCAN missed 19 measured shifts of the substrate's own top atoms by 0.07 eV on average, or 20% of their mean size (RPBE by 0.06 eV and PBEsol by 0.06 eV), and by 0.1 at most, and had the right sign in 15 of the 15 of 0.2 eV or more. It missed 34 binding energies by 0.20 eV on average, or 0.05% (RPBE by 0.26 eV and PBEsol by 0.27 eV), and by 0.7 at most. In a change of those from one species or surface to another it missed by 0.29 eV, or 23% of the changes' mean size. That met our own marks. It had no case like this one, with such a species on this sort of substrate, so these values' errors may be larger. On the molecules by which we chose the PAW files, r²SCAN's shifts differed on average from those of all-electron PySCF, whose whole core relaxes, by 0.04 eV for N (1%; 8 molecules; 0.02 eV in the final-state part alone), 0.05 eV for C (1%; 10 molecules; 0.03 eV in the final-state part alone) and 0.34 eV for Ru (5%; 3 molecules; 0.07 eV in the final-state part alone). In tests on Al, Cu or Ru, a line moved by 0.02 eV on average and 0.07 at most with the holes twice as far apart, at the same coverage (6 holes, in PBEsol); by 0.01 eV on average and 0.02 at most with a finer k-mesh (6 holes, in PBEsol); by 0.04 eV on average and 0.14 at most with a cutoff of 600 eV and exact projectors (6 holes, in r²SCAN). At the top of a tall species the holes' distance moved one by 0.11 eV. No thicker slab of a metal was tested. No shift of a surface species from a free molecule was checked against measurements, and such a one also has the error of the face's vacuum level. The lines are for this coverage, and include the field of the species in the other cells. In three PBEsol tests outside metals, a quarter of the coverage moved a line by 0.14 to 0.37 eV, or 14 to 27% of the species' change to the vacuum level. A line also depends on its structure: bonds 0.02 Å shorter moved one molecule's Hf 4f by 0.22 eV.", "substrate": {"about": "Its own lines are of a hole in a supercell of 96 atoms of the bulk crystal, at the slab's calculated lattice. The scales' crystals have lattices of their own, so even a pure metal's line can differ a little from the one that sets its scale.", "binding_energy_eV": {"Ru 3d5/2": {"r²SCAN": 279.99, "RPBE": 280.0, "PBEsol": 279.99}}, "clean_face's_work_function_eV": {"r²SCAN": 5.05, "RPBE": 4.87, "PBEsol": 5.17}, "work_function_with_the_species_in_r²SCAN_eV": 4.02}, "lines": [{"line": "N 1s", "atom": "N1", "which_is": "N in imidazole, bonded to H and 2 C, and to Ru of the surface", "atoms_like_it_with_itself": 1, "bond_lengths_ang": {"H": [1.01], "C": [1.44, 1.46], "surface Ru": [2.15]}, "height_over_the_clean_face's_outermost_heavy_atom_ang": 2.1, "binding_energy_eV": {"r²SCAN": 400.18, "RPBE": 400.19, "PBEsol": 400.29}, "shifts": [{"from": "free imidazole's N bonded to H and 2 C", "eV": {"r²SCAN": -1.51, "RPBE": -1.57, "PBEsol": -1.33}, "initial-state_part_in_r²SCAN_eV": 1.67, "final-state_part_in_r²SCAN_eV": -3.18}], "in_r²SCAN": {"bader_charge_without_and_with_the_hole_e": [-1.19, -1.19], "species'_gain_of_bader_electrons_with_the_hole": 0.76, "correction_for_the_hole's_images_already_included_eV": -0.01}}, {"line": "C 1s", "atom": "C2", "which_is": "C in imidazole, bonded to H and 2 N, and to Ru of the surface", "atoms_like_it_with_itself": 1, "bond_lengths_ang": {"H": [1.09], "N": [1.37, 1.44], "surface Ru": [2.25]}, "height_over_the_clean_face's_outermost_heavy_atom_ang": 2.0, "binding_energy_eV": {"r²SCAN": 285.85, "RPBE": 285.82, "PBEsol": 285.94}, "shifts": [{"from": "free imidazole's C bonded to H and 2 N", "eV": {"r²SCAN": -1.03, "RPBE": -1.09, "PBEsol": -0.84}, "initial-state_part_in_r²SCAN_eV": 2.32, "final-state_part_in_r²SCAN_eV": -3.35}], "in_r²SCAN": {"bader_charge_without_and_with_the_hole_e": [0.7, -0.4], "species'_gain_of_bader_electrons_with_the_hole": 0.87, "correction_for_the_hole's_images_already_included_eV": 0.0}}, {"line": "N 1s", "atom": "N3", "which_is": "N in imidazole, bonded to 2 C, and to Ru of the surface", "atoms_like_it_with_itself": 1, "bond_lengths_ang": {"C": [1.37, 1.42], "surface Ru": [2.14]}, "height_over_the_clean_face's_outermost_heavy_atom_ang": 2.2, "binding_energy_eV": {"r²SCAN": 398.11, "RPBE": 398.12, "PBEsol": 398.26}, "shifts": [{"from": "free imidazole's N bonded to 2 C", "eV": {"r²SCAN": -1.18, "RPBE": -1.26, "PBEsol": -1.01}, "initial-state_part_in_r²SCAN_eV": 2.35, "final-state_part_in_r²SCAN_eV": -3.53}], "in_r²SCAN": {"bader_charge_without_and_with_the_hole_e": [-1.13, -1.15], "species'_gain_of_bader_electrons_with_the_hole": 0.84, "correction_for_the_hole's_images_already_included_eV": 0.0}}, {"line": "C 1s", "atom": "C4", "which_is": "C in imidazole, bonded to H, N and C, and to Ru of the surface", "atoms_like_it_with_itself": 2, "bond_lengths_ang": {"H": [1.08], "N": [1.42], "C": [1.43], "surface Ru": [2.27]}, "height_over_the_clean_face's_outermost_heavy_atom_ang": 2.2, "binding_energy_eV": {"r²SCAN": 284.91, "RPBE": 284.92, "PBEsol": 285.02}, "shifts": [{"from": "free imidazole's C bonded to H, C and N (the one at 290.84 eV in r²SCAN, 1.37 and 1.37 Å from its heavy neighbours)", "eV": {"RPBE": -0.97, "PBEsol": -0.73}, "initial-state_part_in_r²SCAN_eV": 2.42, "final-state_part_in_r²SCAN_eV": -3.3}], "in_r²SCAN": {"bader_charge_without_and_with_the_hole_e": [0.28, -0.81], "species'_gain_of_bader_electrons_with_the_hole": 0.85, "range_of_the_like_atoms'_initial-state_shifts_from_this_one_eV": [0.0, 0.12], "correction_for_the_hole's_images_already_included_eV": -0.01}}, {"line": "Ru 3d5/2", "atom": "Ru5", "which_is": "surface Ru bonded to 9 Ru, and to N and C of the species", "atoms_like_it_with_itself": 1, "bond_lengths_ang": {"Ru": "2.64 to 2.76", "species N": [2.14], "species C": [2.25]}, "height_over_the_clean_face's_outermost_heavy_atom_ang": 0.1, "binding_energy_eV": {"r²SCAN": 279.79, "RPBE": 279.82, "PBEsol": 279.83}, "shifts": [{"from": "the substrate's own line", "eV": {"r²SCAN": -0.2, "RPBE": -0.18, "PBEsol": -0.17}, "initial-state_part_in_r²SCAN_eV": -0.2, "final-state_part_in_r²SCAN_eV": 0.0}], "in_r²SCAN": {"bader_charge_without_and_with_the_hole_e": [0.14, -0.15], "correction_for_the_hole's_images_already_included_eV": 0.0}}, {"line": "Ru 3d5/2", "atom": "Ru6", "which_is": "surface Ru bonded to 9 Ru, and to 2 C of the species", "atoms_like_it_with_itself": 1, "bond_lengths_ang": {"Ru": "2.68 to 2.74", "species C": [2.16, 2.27]}, "height_over_the_clean_face's_outermost_heavy_atom_ang": 0.1, "binding_energy_eV": {"r²SCAN": 279.67, "RPBE": 279.7, "PBEsol": 279.7}, "shifts": [{"from": "the substrate's own line", "eV": {"r²SCAN": -0.32, "RPBE": -0.3, "PBEsol": -0.29}, "initial-state_part_in_r²SCAN_eV": -0.37, "final-state_part_in_r²SCAN_eV": 0.05}], "in_r²SCAN": {"bader_charge_without_and_with_the_hole_e": [0.05, -0.24], "correction_for_the_hole's_images_already_included_eV": 0.0}}, {"line": "Ru 3d5/2", "atom": "Ru7", "which_is": "surface Ru bonded to 9 Ru, and to N of the species", "atoms_like_it_with_itself": 1, "bond_lengths_ang": {"Ru": "2.57 to 2.77", "species N": [2.15]}, "height_over_the_clean_face's_outermost_heavy_atom_ang": 0.0, "binding_energy_eV": {"r²SCAN": 279.84, "RPBE": 279.85, "PBEsol": 279.87}, "shifts": [{"from": "the substrate's own line", "eV": {"r²SCAN": -0.15, "RPBE": -0.14, "PBEsol": -0.13}, "initial-state_part_in_r²SCAN_eV": -0.14, "final-state_part_in_r²SCAN_eV": -0.01}], "in_r²SCAN": {"bader_charge_without_and_with_the_hole_e": [0.13, -0.16], "correction_for_the_hole's_images_already_included_eV": 0.0}}], "agreement_of_the_functionals": {"shifts_whose_sign_they_agree_on": 7, "shifts_whose_sign_they_disagree_on": 0, "their_mean_span": "0.15 eV, or 20% of the shifts' mean size"}, "clean_face's_top_atoms'_binding_energies_in_r²SCAN_eV": ["Ru bonded to 9 Ru, 0.0 Å deep: 279.65", "Ru bonded to 12 Ru, 2.0 Å deep: 280.16"], "structure": {"about": "In Å, with z along the outward normal. The atoms with lines are numbered, and the rest of the species and the slab's nearest atoms follow.", "cell_ang": [[10.788, 0.0, 0.0], [-5.394, 9.343, 0.0], [0.0, 0.0, 20.0]], "atoms": ["N1 0.00 0.00 0.00", "C2 -0.01 1.44 -0.05", "N3 -1.27 1.94 0.09", "C4 -2.15 0.83 0.07", "Ru5 -0.86 2.18 -2.00", "Ru6 -2.21 -0.20 -1.95", "Ru7 0.49 -0.22 -2.08", "C -1.41 -0.40 0.05", "H -3.13 0.96 0.51", "H -1.63 -1.29 0.62", "H 0.64 -0.44 0.66", "H 0.85 1.96 0.38", "Ru 0.48 -1.75 -4.14", "Ru 1.84 0.59 -4.14", "Ru -0.88 0.60 -4.14", "Ru -2.21 2.92 -4.15", "Ru 0.48 2.93 -4.14", "Ru -2.22 -1.74 -4.14", "Ru 1.84 -2.53 -2.09", "Ru 1.86 2.18 -2.09", "Ru -2.23 4.51 -2.09", "Ru -3.58 -2.53 -2.09", "Ru -3.56 0.59 -4.15", "Ru 3.20 -0.19 -2.09", "Ru 0.49 4.53 -2.09", "Ru -0.89 -2.56 -2.10", "Ru -4.94 -0.19 -2.09", "Ru -3.60 2.15 -2.10"]}, "run_times": ["the ground state of a slab in VASP, in PBEsol and then RPBE and then r²SCAN (73 atoms): 996 s on 16 vCPUs (Intel Xeon).", "a core hole of a slab in VASP, in PBEsol and then RPBE and then r²SCAN, 7 runs (73 atoms): 949 to 1,716 s each on 16 vCPUs (AMD EPYC, Intel Xeon)."]}